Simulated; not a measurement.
{"formula": "BeSeO4·4H2O", "space_group": "Cmce", "property": "orbital make-up of the electronic states", "method": {"name": "r²SCAN+rVV10, with Löwdin's projections of the states", "program": "our DFT code", "known_error": "In our tests on 61 crystals, our DFT code and VASP agreed within 0.05 eV on a centre and 1 point on a share nine times in ten, but another choice of orbitals often changes a share by 10 to 60% of itself, and typically moves a centre by 0.1 eV, or by 0.3 for an early metal's d and 0.7 for a metal's p."}, "notes": ["Our DFT code projects the states on free atoms' orbitals, made orthogonal by Löwdin's method, and our own script averages over energy, so counts and shares are approximate.", "A shell's centre is the mean energy of the middle 80% of its filled states, over all its element's atoms, and its marks are the means around their 10% and 90% points. Its count includes its share of the bonds, so a formally empty shell has one too.", "What a shell has below the lowest energy that is counted, as in the 2s bands of N, O and F, is left out, so its count can be short.", "Energies are from the valence-band top, and states are counted down to −12 eV. A shell may have gaps between its marks, so its centre is a mean and needn't be a level. Weight in a distant band can pull a mark far out, and the centre too.", "The shares of the highest filled and the lowest empty state are means over any states that are degenerate with them. Those within 0.3 eV can differ, since a flatter band nearby can outweigh that state.", "These states are calculated without spin–orbit coupling, which would split Se 4p.", "The remaining notes are on the crystal's structure and ground state.", "In a crystal of molecules, the gap in r²SCAN+rVV10 was typically 35 to 45% narrower than by G₀W₀ in our tests."], "caution": "Some of these results are doubtful; see the notes after them.", "structure": {"cell": {"a": 12.099, "b": 11.337, "c": 10.346}, "sites": [["Be", "8f", 0, 0.252, 0.2256], ["H", "16g", 0.0668, 0.073, 0.1499], ["H", "16g", 0.0669, 0.1245, 0.5735], ["H", "16g", 0.1411, 0.155, 0.8295], ["H", "16g", 0.1462, 0.2059, 0.3618], ["Se", "8d", 0.2456, 0, 0], ["O", "8f", 0, 0.1229, 0.1627], ["O", "8f", 0, 0.136, 0.628], ["O", "16g", 0.1162, 0.2345, 0.8017], ["O", "16g", 0.1677, 0.0173, 0.8708], ["O", "16g", 0.1763, 0.1178, 0.4839]], "relaxed_in": "r²SCAN+rVV10", "starting_structure": "a calculated one from the Materials Project"}, "values": {"filled_shells": {"H 1s": {"electrons_per_atom": 0.4, "centre_eV": -6.7, "lower_mark_eV": -8.0, "upper_mark_eV": -4.3}, "Se 4p": {"electrons_per_atom": 1.4, "centre_eV": -4.83, "lower_mark_eV": -6.7, "upper_mark_eV": -3.3}, "O 2p": {"electrons_per_atom": 5.0, "centre_eV": -2.89, "lower_mark_eV": -7.1, "upper_mark_eV": -0.4}}, "shares_within_0.3_eV_of_the_valence_band_top_percent": {"O 2p": 99, "the rest": 1}, "shares_within_0.3_eV_of_the_conduction_band_bottom_percent": {"O 2p": 27, "H 1s": 22, "the rest": 51}, "shares_of_the_highest_filled_state_percent": {"O 2p": 99, "the rest": 1}, "shares_of_the_lowest_empty_state_percent": {"H 1s": 27, "O 2p": 23, "the rest": 50}}, "ground_state": {"method": "r²SCAN+rVV10", "program": "our DFT code", "energy_above_hull_meV_per_atom": 0, "magnetic_order": "none"}, "notes_on_the_results": {"notes": ["The rest of the states lies in shells that aren't named, such as most elements' outer s, or in no orbital, as between the atoms. At the conduction-band bottom it is so large that the named shells are a poor description."]}, "run_times": {"this_property": ["Our DFT code, r²SCAN+rVV10 single point with density of states (72 atoms, 3×3×3 k-mesh, 294-point k-mesh for the density of states): 2.0 min on 16 vCPUs (Intel Xeon)."]}}